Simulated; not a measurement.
{"formula": "Mg6SeS5", "space_group": "C2/m", "property": "point defect", "of": {"defect": "S on Se's site"}, "method": {"name": "DD-RSH-CAM supercell at one k-point, with the atoms held where r²SCAN left them after a search in PBEsol, and corrected for its size", "program": "VASP 6.6.1, with our DFT code for the band gap and the permittivities, and pydefect 0.10.1 for the correction", "known_error": "This sort of defect wasn't checked systematically, but donors' levels deeper than 0.1 eV were 0.4 eV from measured ones on average, and anion vacancies' 0.2 eV."}, "notes": ["An electron that might trap itself beside it wasn't sought.", "The remaining notes are on the crystal's structure and ground state.", "The gap in r²SCAN is typically 20 to 30% too narrow, by our tests."], "caution": "Some of these results are doubtful; see the notes after them.", "structure": {"cell": {"a": 6.43, "b": 11.138, "c": 6.428, "beta": 109.47}, "sites": [["Mg", "4i", 0.2568, 0, 0.7463], ["Mg", "8j", 0.245, 0.3293, 0.7475], ["Se", "2a", 0, 0, 0], ["S", "2d", 0, 0.5, 0.5], ["S", "4g", 0, 0.3336, 0], ["S", "4h", 0, 0.1667, 0.5]], "relaxed_in": "r²SCAN", "starting_structure": "a calculated one from the Alexandria database"}, "values": {"stable_charges": null, "transition_levels": null}, "ground_state": {"method": "r²SCAN", "program": "our DFT code", "energy_above_hull_meV_per_atom": 9, "magnetic_order": "none"}, "notes_on_the_results": {"notes": ["Charges from +2 to −2 were calculated, in a supercell of 48 atoms whose images lie 9.8 Å apart. There, at one mean-value k-point, away from Γ, VASP relaxed 13 defect structures with PBEsol, and then, with r²SCAN, the best at each charge that the defect held. A relaxation stops, often at its first step in the second functional, once it is predicted to gain under 4 meV more in the first or 8 meV in the second, and that gain is counted. One that runs out of steps may have up to 50 meV left. The size correction (after Kumagai and Oba) uses a static permittivity of 15.3.", "VASP then ran DD-RSH-CAM on two of the defect's structures and on the perfect cell, with the atoms held. Those are the states that were stable in r²SCAN or might become so, and the hybrid hasn't tested any other charge. The valence-band top is the perfect cell's highest level, moved by r²SCAN's step from its k-point to the true top, and the gap of 4.1 eV is DD-RSH-CAM's by our DFT code. DD-RSH-CAM's share of exact exchange falls from 100% at short range to 20% at long range, which is the inverse of the crystal's electronic permittivity, and is half way between at 0.4 Å.", "Its levels in DD-RSH-CAM aren't settled, since at a charge of +1 a carrier has a wide orbital, which in so small a cell gains up to 0.4 eV too much by exchange with itself.", "Counting from the valence-band top, the study from r²SCAN's energies, in HSE06's gap of 3.5 eV, has (+1/0) at 0.10 eV. That puts (+1/0) 3.44 eV below HSE06's conduction-band bottom. That study's energy at a charge of +1 isn't plain r²SCAN's, whose self-interaction tends to spread a carrier. The trapped hole's energy is taken from its orbital, as calculated in the same structure without that carrier.", "These further numbers aren't settled. By DD-RSH-CAM's own states, at +1 and 0, (+1/0) lies 0.09 eV above the valence-band top. The energy of so spread a hole depends on the cell. At its one k-point, the perfect crystal's highest filled level lies 0.04 eV below the valence-band top, and the hole gains up to 0.37 eV by exchange with itself."]}, "run_times": {"this_property": ["Our DFT code, r²SCAN DFPT permittivity and Born charges with their ground state (12 atoms, 36 k-points, further k-points of its own for the field's response): 26 s on 16 vCPUs (AMD EPYC).", "Our DFT code, RPA@r²SCAN dielectric matrix at one q-point with its ground state (12 atoms, 3 k-points, 905 empty bands, 150 eV screening cutoff): 12 s on 16 vCPUs (AMD EPYC).", "Our DFT code, DD-RSH-CAM single point (12 atoms, 3×3×3 k-mesh): 24 s on 16 vCPUs (AMD EPYC).", "Our DFT code, DD-RSH-CAM's screened stand-in single point with band energies (12 atoms, 3×3×3 k-mesh, bands at 3 k-points): 45 s on 16 vCPUs (AMD EPYC).", "Our DFT code, r²SCAN single point (12 atoms, 36 k-points): 8 s on 4 vCPUs (AMD EPYC).", "Our DFT code, HSE06 single point with band energies (12 atoms, 3×3×3 k-mesh, bands at 3 k-points): 40 s on 16 vCPUs (AMD EPYC).", "Our DFT code, r²SCAN single point with band energies (12 atoms, 100 k-points, bands at 4 k-points): 9 s on 4 vCPUs (AMD EPYC).", "Our DFT code, r²SCAN DFPT Γ-point phonons, permittivity and Born charges with their ground state (12 atoms, 36 k-points, further k-points of its own for the field's response): 37 s on 16 vCPUs (AMD EPYC).", "pydefect, finite-size charge corrections, 18 runs: 1 to 2 s each on 4 vCPUs, summing to 33 s.", "Its runs, timed or not, include those on the perfect crystal, and the semilocal search for the defect's structures."]}}